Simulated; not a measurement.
{"formula": "Zr4MoNi", "space_group": "F-43m", "property": "Bader charges", "method": {"name": "r²SCAN, with Bader's analysis of the density", "program": "our DFT code", "known_error": "In our tests on over 100 crystals, our DFT code's and VASP's mean charges of an element differed by 0.01 e in the median, and by about 0.3 e at most, in perchlorates, where our DFT code's match a calculation with all the electrons."}, "notes": ["Sites are numbered by element in the order of the structure's list, and are given only where an element's atoms differ by 0.05 e or more.", "A Bader charge is not an oxidation state: in a salt it's usually smaller, and in an alloy it also counts how the atoms share the space.", "Our own script averages the atoms' charges, and gives any maximum of the density on a bond between two like atoms of a non-metal or metalloid to those atoms.", "Electrons between the atoms, as in an electride, count as an atom's unless the density has a maximum there."], "structure": {"cell": {"a": 12.405}, "sites": [["Zr", "16e", 0.1012, 0.1012, 0.1012], ["Zr", "24f", 0.315, 0, 0], ["Zr", "24g", 0.5472, 0.25, 0.25], ["Mo", "16e", 0.3321, 0.3321, 0.3321], ["Ni", "16e", 0.8908, 0.8908, 0.8908]], "relaxed_in": "r²SCAN", "starting_structure": "a calculated one from the Materials Project"}, "values": {"mean_charges_e": {"Zr": 0.97, "Mo": -1.72, "Ni": -2.15}, "charges_of_unlike_sites_e": {"Zr1": 1.2, "Zr2": 0.73, "Zr3": 1.05}, "mean_basin_volumes_Å3": {"Zr": 17.8, "Mo": 25.7, "Ni": 22.4}}, "ground_state": {"method": "r²SCAN", "program": "our DFT code", "energy_above_hull_meV_per_atom": 0, "magnetic_order": "none"}, "run_times": {"this_property": ["Our DFT code, r²SCAN single point with Bader charges (24 atoms, 6×6×6 k-mesh): 3.3 min on 4 vCPUs (Intel Xeon)."]}}